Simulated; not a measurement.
{"material": "P4/nmm LaOCl(001) on Fm-3m VN(100)", "what": "A dielectric film's permittivity, and the inverse capacitance of its ideal interface, calculated in r²SCAN+rVV10", "check_against_measurements": "The interface capacitance from this method failed its check against measurements, so it is only an ideal, abrupt interface's and shouldn't be taken for a real device's. On six measured capacitors it did worse than guessing, being about 60 m²/F too low for two of amorphous Al₂O₃, for which sapphire stood in, and from 7 too low to 9 too high for the others. The permittivities were far better than guessing, but also missed the bars that were set beforehand: the static one through a few crystals with soft modes, and the electronic one narrowly.", "cell": {"method": "Both lattices are from r²SCAN+rVV10 in VASP, and the electrode is strained to fit the film. This is the pair's smallest fit, whose faces needn't be those that would grow. The learned potential PET-MAD, with D3's dispersion, relaxed 32 placings and chose the endings and how the two lie. r²SCAN+rVV10 in our DFT code then relaxed the stack to 0.01 eV/Å, within any symmetry that it nearly had, and with the electrode's last 3 Å held where that potential left it. The DFT runs have no spin. It wasn't searched for unstable modes, and nothing tests whether the two would react.", "film": {"bulk_lattice_lengths_A": [4.099, 4.099, 6.889], "atoms": 30, "thickness_between_outer_atoms_A": 32.8, "plane_at_the_interface_before_relaxing": "1 Cl"}, "electrode": {"bulk_lattice_lengths_A": [4.099, 4.099, 4.099], "atoms": 20, "thickness_between_outer_atoms_A": 8.3, "plane_at_the_interface_before_relaxing": "2 V and 2 N", "strain_in_the_plane": "−0.0% and −0.0%"}, "shortest_distance_across": "2.77 Å, from the electrode's V to the film's Cl"}, "definitions": "The permittivity is along the film's normal. For a film of thickness t, 1/C per area is t/(ε ε₀) plus this one interface's inverse capacitance, and a capacitor's other interface adds its own. t counts from where the film would begin if all its atoms had the density of its middle, and each Å by which that plane is moved into the film adds 11.29/ε m²/F. A negative value only means that the film acts thinner than t. The added oxide thickness is the same quantity in Å of SiO₂. The electrode's imperfect screening is included. A small part of that, the Fermi level's rise within its bands, was worked out from its levels outside the program. Here t counts from 1.66 Å above the electrode's highest atom. Our DFT code's own output counts t from the input's dielectric_boundary, midway between the two sides, and lacks that small part, so it prints another value.", "with_relaxed_ions": {"method": "r²SCAN+rVV10, on 6×6 k-points with 0.15 eV of Gaussian smearing. A charged sheet over the film draws in 3×10¹² holes per cm², and the values come from a straight line through the potential's change in the film. The ions relax in its field, at 0 K, with the film free along its normal and in shear but clamped in its plane. Constant forces cancel those that the first relaxation left. Electrons were tried first, with frozen ions, and gave no value.", "program": "Our DFT code (PAW, 500 eV)", "known_error": "The permittivity was a median of 4% from measurements at room temperature, on 39 crystals, but four of the five measured above 30 came out 18 to 110% too high. The inverse capacitance failed its check, and in trials on about 40 stacks a thicker film, a tighter relaxation or an electrode's finer k-mesh moved it by up to 0.8 m²/F, but for one that then fell into another structure.", "errors_from_the_lines_bend_and_any_leak_alone": {"permittivity": 0.03, "inverse_capacitance_m2_per_F": 0.05}, "static_permittivity": 10.5, "inverse_interface_capacitance_m2_per_F": 1.3, "added_oxide_thickness_A": 0.5}, "with_frozen_ions": {"method": "r²SCAN+rVV10, on 6×6 k-points with 0.15 eV of Gaussian smearing. A charged sheet over the film draws in 3×10¹² holes per cm², and the values come from a straight line through the potential's change in the film. The ions are frozen. Electrons were tried first, with frozen ions, and gave no value.", "program": "Our DFT code (PAW, 500 eV)", "known_error": "The permittivity was 5% too high on average, against 36 measured crystals. This inverse capacitance wasn't compared with measurements. A k-mesh twice as fine moved it by up to 0.3 m²/F on ten electrodes. VASP repeated it within 0.5 on five of the six stacks that had a value in both codes.", "errors_from_the_lines_bend_and_any_leak_alone": {"permittivity": 0.002, "inverse_capacitance_m2_per_F": 0.03}, "electronic_permittivity": 3.95, "inverse_interface_capacitance_m2_per_F": 2.0, "added_oxide_thickness_A": 0.7}, "bulk_crystal": {"method": "The dielectric response of the film's bulk crystal in r²SCAN+rVV10, along the film's normal, at 0 K and in a fixed cell", "program": "our DFT code", "known_error": "Against measurements, the electronic value was 5% too high on average (41 crystals). The static one was a median of 5% off (43), but up to 60% too high where a mode is soft, and over three times too high in rutile.", "pressure_at_this_lattice_GPa": 0.2, "static_permittivity": 10.5, "electronic_permittivity": 3.95}, "structure": {"about": "As relaxed above. The first 30 atoms are the film's.", "cell_in_the_plane_A": [[4.099, 0.0], [0.0, 4.099]], "symbols": "Cl La O O La Cl Cl La O O La Cl Cl La O O La Cl Cl La O O La Cl Cl La O O La Cl V N V N V N V N V N V N V N V N V N V N", "positions_A": "2.08 0.03 49.62; 0.03 2.08 48.23; 0.03 0.03 47.01; 2.08 2.08 47.01; 2.08 0.03 45.80; 0.03 2.08 44.47; 2.08 0.03 42.66; 0.03 2.08 41.32; 0.03 0.03 40.11; 2.08 2.08 40.11; 2.08 0.03 38.90; 0.03 2.08 37.57; 2.08 0.03 35.75; 0.04 2.08 34.42; 0.04 0.03 33.21; 2.08 2.08 33.21; 2.08 0.03 32.00; 0.04 2.08 30.66; 2.09 0.03 28.85; 0.04 2.08 27.52; 0.04 0.03 26.31; 2.09 2.08 26.31; 2.09 0.03 25.09; 0.04 2.08 23.76; 2.09 0.03 21.95; 0.04 2.08 20.62; 0.04 0.03 19.41; 2.09 2.08 19.41; 2.09 4.13 18.19; 0.04 2.09 16.86; 2.11 0.06 6.25; 2.12 2.11 6.00; 2.11 2.11 8.05; 2.11 0.06 8.16; 2.18 0.13 10.24; 2.08 2.13 10.15; 2.26 2.00 12.19; 2.04 4.09 12.20; 2.12 0.07 14.05; 2.11 2.10 14.29; 0.06 2.11 6.25; 0.07 0.06 6.00; 0.06 0.06 8.05; 0.06 2.11 8.16; 4.07 2.02 10.29; 0.09 0.02 10.15; 4.06 0.21 12.19; 0.17 2.21 12.21; 4.12 2.06 14.09; 0.05 0.06 14.29"}, "run_times": ["structure search with the learned potential PET-MAD and D3 (50 atoms): 88 s on 16 vCPUs (AMD EPYC).", "r²SCAN+rVV10 relaxation of the stack in our DFT code (50 atoms): 194 s on 16 vCPUs (AMD EPYC).", "r²SCAN+rVV10 gating of the stack with frozen ions in our DFT code, 2 runs (50 atoms): 175 to 204 s each on 16 vCPUs (AMD EPYC).", "r²SCAN+rVV10 gating of the stack with relaxed ions in our DFT code (50 atoms): 874 s on 16 vCPUs (AMD EPYC).", "r²SCAN+rVV10 dielectric response of the bulk crystal in our DFT code (6 atoms): 34 s on 16 vCPUs (AMD EPYC)."]}